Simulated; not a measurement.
{"formula": "Rb2Cd2O3", "space_group": "P2_1/c", "property": "spin–orbit splittings at the band edges", "method": {"name": "r²SCAN with spin–orbit coupling", "program": "dft", "known_error": "In our tests on 11 semiconductors with no atom heavier than tellurium, r²SCAN's split-off energies were typically 5% under the measured ones (in Carrier and Wei, arXiv:cond-mat/0403409), while its gaps are usually too narrow, and its spin splittings have had only one test against measurement (Sakano et al., arXiv:1205.3005)."}, "notes": ["The bands, and so the gap, were made self-consistent with spin–orbit coupling, with no atom moved.", "The crystal has an inversion, which with time reversal keeps every level twofold, so no band's spins are split.", "The remaining notes are on the crystal's structure and ground state.", "The gap of an oxide of Zn, Cd, In or tetravalent Sn in r²SCAN is often half the real one."], "structure": {"cell": {"a": 6.469, "b": 6.806, "c": 6.854, "beta": 115.72}, "sites": [["Rb", "4e", 0.1828, 0.1434, 0.4255], ["Cd", "4e", 0.3325, 0.6208, 0.5715], ["O", "2a", 0, 0, 0], ["O", "4e", 0.404, 0.6223, 0.2818]], "relaxed_in": "r²SCAN", "starting_structure": "a calculated one from the Materials Project"}, "values": {"r²SCAN_gap_without_the_coupling_eV": 1.09, "r²SCAN_gap_with_the_coupling_eV": 1.09, "valence_top_at": "Γ", "conduction_bottom_at": "Γ", "valence_spin_splitting_meV": 0, "valence_spin_splitting_coefficient_α_eV_Å": 0, "conduction_spin_splitting_meV": 0, "conduction_spin_splitting_coefficient_α_eV_Å": 0}, "ground_state": {"method": "r²SCAN", "program": "dft", "energy_above_hull_meV_per_atom": 0, "magnetic_order": "none"}, "notes_on_the_results": {"notes": ["Without the coupling, neither edge is a threefold level that lies clear of the other bands, so no split-off energy is given."]}, "run_times": {"this_property": ["r²SCAN+SOC single point with band energies (14 atoms, 32 k-points, with a search for the band edges over many further k-points): 15 s on 16 vCPUs (Intel Xeon)."]}}